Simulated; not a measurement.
{"formula": "Ti2Nb2Mo3", "space_group": "C2/m", "property": "plasma frequency and Fermi velocity", "method": {"name": "r²SCAN", "program": "The DFT code and BoltzTraP2 26.3.1", "known_error": "In our tests on 28 metals, its plasma frequencies missed the measured ones by 13% in the median and were mostly too high, most of all in the magnets Fe and FeSn, at 1.7 and 2.6 times the measured."}, "notes": ["BoltzTraP2 interpolated the bands from 3883 irreducible k-points. The sums over the Fermi surface are at 300 K, without spin–orbit coupling. The plasma frequency is Drude's, unscreened. All electrons are taken to have one mean free path λ, which isn't calculated. Correlations that make electrons heavier are left out."], "values": {"plasma_frequency_eV": 4.69, "rms_fermi_velocity_1e5_m_per_s": 3.8, "resistivity_times_mean_free_path_1e-16_ohm_m2": 9.64, "lowest_plasma_frequency_eV": 4.22, "highest_plasma_frequency_eV": 5.15, "resistivity_times_mean_free_path_along_best_axis_1e-16_ohm_m2": 8.38, "resistivity_times_mean_free_path_along_worst_axis_1e-16_ohm_m2": 11.2}, "structure": {"cell": {"a": 9.791, "b": 4.422, "c": 5.353, "beta": 96.62}, "sites": [["Ti", "4i", 0.4257, 0, 0.7199], ["Nb", "4i", 0.279, 0, 0.1617], ["Mo", "2a", 0, 0, 0], ["Mo", "4i", 0.1361, 0, 0.5794]], "relaxed_in": "r²SCAN", "starting_structure": "a calculated one from the Alexandria database"}, "ground_state": {"method": "r²SCAN", "program": "dft", "energy_above_hull_meV_per_atom": 4, "magnetic_order": "none"}, "notes_on_the_results": {"notes": ["The plasma frequency is 5.15 eV at 23° from [10−1], 4.64 at 10° from [101] and 4.22 along b, with a root mean square of 4.69. On their own k-mesh, these sums have 0.96 states per eV and atom at the Fermi level.", "The resistivity times λ is 8.38 × 10⁻¹⁶ Ω m² at 11° from c, 9.75 at 11° from the normal to the bc plane and 11.2 along b, with a harmonic mean of 9.64."]}, "run_times": {"this_property": ["r²SCAN single point with band energies, 9 runs (7 atoms, 384 k-points): from 9 s (bands at 473 k-points) to 19 s (bands at 1,295 k-points) on 16 vCPUs (AMD EPYC), summing to 2.1 min.", "BoltzTraP2, band interpolation and Boltzmann transport, 3 runs (7 atoms, 7 bands): from 5 s (186 irreducible k-points) to 11 s (1,411 irreducible k-points) on 4 vCPUs (AMD EPYC), summing to 22 s.", "BoltzTraP2, band interpolation and Boltzmann transport (7 atoms, 7 bands, 3,883 irreducible k-points): 65 s on 32 vCPUs (AMD EPYC).", "Together these used 70 vCPU-minutes."]}}